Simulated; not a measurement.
{"formula": "Zn(O2)Cl2", "space_group": "P-1", "property": "band gap", "method": {"name": "HSE06, without phonons or spin–orbit coupling", "program": "dft", "known_error": "We have no test on such magnets, and in our tests on 44 magnetic insulators of 3d metals HSE06 missed the measured gap by 0.7 eV on average."}, "notes": ["Whether the gap is direct is judged in the zone of the magnetic cell, which is twice as large as the crystal's primitive cell and folds its bands.", "The remaining notes are on the crystal's structure and ground state.", "r²SCAN+rVV10 can choose the wrong magnetic order, or give one to a crystal that really has none."], "structure": {"cell": {"a": 3.519, "b": 3.528, "c": 9.017, "alpha": 92.68, "beta": 91.81, "gamma": 119.64}, "sites": [["Zn", "1a", 0, 0, 0], ["Cl", "2i", 0.3615, 0.6994, 0.1518], ["O", "2i", 0.089, 0.1163, 0.4506]], "relaxed_in": "r²SCAN+rVV10", "starting_structure": "a calculated one from the Alexandria database"}, "values": {"band_gap_eV": 4.93, "gap_type": "indirect", "least_direct_gap_eV": 4.99, "sizes_of_the_largest_moments_within_atomic_spheres_μB": {"O": 0.56}}, "ground_state": {"method": "r²SCAN+rVV10", "program": "dft", "energy_above_hull_meV_per_atom": 16, "band_gap_eV": 3.08, "magnetic_order": "antiferromagnetic"}, "notes_on_the_results": {"notes": ["The remaining notes are on the crystal's structure and ground state.", "The crystal's relaxation began in space group C2/m with 5 atoms in the primitive cell, and didn't keep that symmetry."]}, "run_times": {"this_property": ["HSE06 single point with band energies (10 atoms, 30 k-points, bands at 8 k-points, spin-polarised): 12 s on 16 vCPUs (Intel Xeon)."]}}